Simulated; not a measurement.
{"material": "Ru(0001) on TiN(110) (rock salt structure)", "family": "metal films on conducting carbides and nitrides", "design": {"metal": "Ru(0001)", "substrate": "TiN(110)"}, "interface": "Ru(0001) on TiN(110) (rock salt structure)", "metal_structure": "hcp", "model": "A clean film on a clean face, at 0 K. It is strained to a common cell with at least six of its atoms to a layer, and never to a smaller one or a multiple of that, even where the two lattices match, so it usually meets the face at many different sites. The work of adhesion is the work to part them, or twice the metal's surface energy if that is less. The contact angle follows from it by the Young–Dupré equation.", "method": "r²SCAN+rVV10 with PAW at 450 eV, in the DFT code. The learned potential PET-MAD searched for the face's reconstruction and the film's placing, and DFT relaxed the lowest that it found, with the ceramic's lower half held and the film's outer layers rigid. There is no dipole correction. Each material's crystal and surface energy, and an insulator's band edges, were calculated once beforehand, and aren't among this design's timed runs.", "check_against_measurements": {"summary": "The work of adhesion was compared with published wetting, mostly read at second hand (Samsonov 1980, Xiao 1996, Nicholas 1998, Frage 2002, and others). Nearly all is of liquid drops, whose works were divided by 0.78, the median ratio of the liquids' measured tensions to the calculated surface energies. Only six pairs on these crystals were scored, too few for a verdict. Changes between Ag, Cu, Co and Ni on TiN were 0.89 J/m² off, against 1.68 for predicting none. The one change of substrate was 2.7 J/m² off, against a single doubtful angle for Co on ZrN, so the least change is supported only for a change of metal. On TiN and TiC, Ag, Cu, Co and Sn came out 0.5 to 1.2 J/m² too high. Pairs that reacted in the laboratory or were disputed were left out, though some are allowed here, such as Co on TiC. The angle was not scored, and the height is unchecked. Those six are all on the rock salt structure. Two that were found later, Cu on Mo₂C and Ag on Ti₂SnC, were missed by 0.1 and 0.2 J/m². The second was calculated to wet fully, so its value is just twice silver's surface energy. The other structures are unchecked, as are films of Sb, Bi and compounds.", "properties": {"work of adhesion": {"bar": "missed, with an error in a change of 1.30 J/m² where at most 0.45 was allowed, on 4 independent changes where 8 were needed", "least_change_taken_as_resolved": "1.5 J/m²"}}}, "work_of_adhesion_J_per_m2": 4.17, "work_to_part_J_per_m2": 4.17, "work_to_part_before_sides_relax_J_per_m2": 4.6, "work_to_part_by_PET_MAD_J_per_m2": 3.63, "given_back_as_sides_relax_J_per_m2": {"film": 0.2, "ceramic": 0.23}, "contact_angle_degrees": 73, "metal_surface_energy_J_per_m2": 3.24, "ceramic_surface_energy_mean_of_both_faces_J_per_m2": 3.23, "first_layer_above_highest_ceramic_atom_angstrom": 2.0, "first_layer_to_nearest_ceramic_atom": {"Ru–Ti": {"least_angstrom": 2.53, "mean_angstrom": 2.64, "film_atoms": 10, "film_atoms_near_the_least": 10, "near_means_within_angstrom": 0.35}, "Ru–N": {"least_angstrom": 2.08, "mean_angstrom": 2.57, "film_atoms": 10, "film_atoms_near_the_least": 6, "near_means_within_angstrom": 0.35}}, "in_the_top_angstrom_of_a_cell_of_the_bare_face": "1 N and 1 Ti", "area_angstrom2": 63.1, "film_principal_strains": [0.0489, -0.0438], "angle_as_laid_between_film_shortest_in_plane_bond_and_face_shortest_repeat_degrees": 8.9, "k_mesh": [5, 2, 1], "structure_relaxed_by_PET_MAD": {"cell_angstrom": [[2.988, 4.225, 0.0], [-8.963, 8.45, 0.0], [0.0, 0.0, 26.91]], "elements": ["Ti", "Ti", "Ti", "Ti", "Ti", "N", "N", "N", "N", "N", "Ti", "Ti", "Ti", "Ti", "Ti", "N", "N", "N", "N", "N", "Ti", "Ti", "Ti", "Ti", "Ti", "N", "N", "N", "N", "N", "Ti", "Ti", "Ti", "Ti", "Ti", "N", "N", "N", "N", "N", "Ti", "Ti", "Ti", "Ti", "Ti", "N", "N", "N", "N", "N", "Ti", "Ti", "Ti", "Ti", "Ti", "N", "N", "N", "N", "N", "Ru", "Ru", "Ru", "Ru", "Ru", "Ru", "Ru", "Ru", "Ru", "Ru", "Ru", "Ru", "Ru", "Ru", "Ru", "Ru", "Ru", "Ru", "Ru", "Ru", "Ru", "Ru", "Ru", "Ru", "Ru", "Ru", "Ru", "Ru", "Ru", "Ru", "Ru", "Ru", "Ru", "Ru", "Ru", "Ru", "Ru", "Ru", "Ru", "Ru"], "positions_angstrom": [[-4.482, 10.562, 5.639], [-1.494, 6.337, 5.639], [-4.482, 6.337, 5.639], [-7.469, 10.562, 5.639], [-1.494, 2.112, 5.639], [-4.482, 8.451, 5.5], [-1.494, 4.226, 5.5], [-4.482, 4.226, 5.5], [-7.469, 8.451, 5.5], [1.494, 4.226, 5.5], [-5.976, 8.45, 6.86], [-2.988, 4.225, 6.86], [-2.988, 8.45, 6.86], [2.987, 4.225, 6.86], [-0.001, 4.225, 6.86], [-5.975, 10.563, 6.949], [-2.988, 6.338, 6.949], [-5.975, 6.338, 6.949], [-0.0, 2.112, 6.949], [-0.0, 6.338, 6.949], [-4.482, 10.563, 8.447], [-1.494, 6.338, 8.447], [-4.482, 6.338, 8.447], [1.494, 2.113, 8.447], [-1.494, 2.113, 8.447], [-4.482, 8.45, 8.447], [-1.494, 4.225, 8.447], [-4.482, 4.225, 8.447], [-7.469, 8.45, 8.447], [1.494, 4.225, 8.447], [-5.978, 8.456, 9.938], [-2.99, 4.212, 9.948], [-2.988, 8.442, 9.939], [-0.005, 0.013, 9.942], [-0.004, 4.233, 9.953], [-5.974, 10.568, 9.941], [-2.982, 6.332, 9.955], [-5.973, 6.337, 9.936], [-0.009, 2.118, 9.968], [0.001, 6.335, 9.978], [-4.472, 10.567, 11.453], [-1.511, 6.328, 11.527], [-4.497, 6.335, 11.47], [1.504, 2.121, 11.481], [-1.507, 2.108, 11.556], [-4.492, 8.447, 11.445], [-1.512, 4.214, 11.468], [-4.513, 4.208, 11.454], [-7.453, 8.462, 11.452], [1.509, 4.234, 11.466], [-5.971, 8.474, 12.94], [-3.042, 4.253, 12.871], [-3.033, 8.468, 12.914], [-5.94, 12.66, 12.893], [-0.004, 4.197, 12.864], [-5.933, 10.588, 12.842], [-3.045, 6.297, 12.874], [-5.984, 6.327, 12.843], [0.055, 2.143, 12.897], [-0.029, 6.319, 12.996], [-6.606, 18.172, 14.986], [-5.423, 15.322, 14.93], [-13.293, 21.353, 15.125], [-10.498, 20.986, 15.12], [-9.258, 18.57, 14.935], [-8.042, 15.902, 15.012], [-4.025, 17.519, 15.132], [-11.706, 23.405, 14.905], [-11.971, 18.886, 14.908], [-7.759, 20.625, 15.108], [-7.867, 19.0, 17.14], [-6.62, 16.465, 17.064], [-5.517, 13.934, 17.185], [-11.769, 21.956, 17.164], [-10.54, 19.384, 17.114], [-9.299, 16.899, 17.126], [-5.207, 18.619, 17.177], [-3.948, 15.944, 17.088], [-13.223, 19.768, 17.1], [-9.046, 21.553, 17.153], [-6.596, 18.003, 19.282], [-5.401, 15.468, 19.282], [-13.169, 21.383, 19.282], [-10.48, 20.961, 19.282], [-9.285, 18.426, 19.282], [-8.09, 15.891, 19.282], [-3.907, 17.581, 19.282], [-11.675, 23.496, 19.282], [-11.974, 18.848, 19.282], [-7.791, 20.538, 19.282], [-7.891, 18.989, 21.41], [-6.696, 16.454, 21.41], [-5.5, 13.919, 21.41], [-11.774, 21.947, 21.41], [-10.58, 19.412, 21.41], [-9.384, 16.876, 21.41], [-5.202, 18.566, 21.41], [-4.007, 16.031, 21.41], [-13.268, 19.834, 21.41], [-9.086, 21.524, 21.41]]}, "structure_relaxed_by_DFT": {"cell_angstrom": [[2.988, 4.225, 0.0], [-8.963, 8.45, 0.0], [0.0, 0.0, 26.91]], "elements": ["Ti", "Ti", "Ti", "Ti", "Ti", "N", "N", "N", "N", "N", "Ti", "Ti", "Ti", "Ti", "Ti", "N", "N", "N", "N", "N", "Ti", "Ti", "Ti", "Ti", "Ti", "N", "N", "N", "N", "N", "Ti", "Ti", "Ti", "Ti", "Ti", "N", "N", "N", "N", "N", "Ti", "Ti", "Ti", "Ti", "Ti", "N", "N", "N", "N", "N", "Ti", "Ti", "Ti", "Ti", "Ti", "N", "N", "N", "N", "N", "Ru", "Ru", "Ru", "Ru", "Ru", "Ru", "Ru", "Ru", "Ru", "Ru", "Ru", "Ru", "Ru", "Ru", "Ru", "Ru", "Ru", "Ru", "Ru", "Ru", "Ru", "Ru", "Ru", "Ru", "Ru", "Ru", "Ru", "Ru", "Ru", "Ru", "Ru", "Ru", "Ru", "Ru", "Ru", "Ru", "Ru", "Ru", "Ru", "Ru"], "positions_angstrom": [[-4.482, 10.562, 5.639], [-1.494, 6.337, 5.639], [-4.482, 6.337, 5.639], [-7.469, 10.562, 5.639], [-1.494, 2.112, 5.639], [-4.482, 8.451, 5.5], [-1.494, 4.226, 5.5], [-4.482, 4.226, 5.5], [-7.469, 8.451, 5.5], [1.494, 4.226, 5.5], [-5.976, 8.45, 6.86], [-2.988, 4.225, 6.86], [-2.988, 8.45, 6.86], [2.987, 4.225, 6.86], [-0.001, 4.225, 6.86], [-5.975, 10.563, 6.949], [-2.988, 6.338, 6.949], [-5.975, 6.338, 6.949], [-0.0, 2.112, 6.949], [-0.0, 6.338, 6.949], [-4.482, 10.563, 8.447], [-1.494, 6.338, 8.447], [-4.482, 6.338, 8.447], [1.494, 2.113, 8.447], [-1.494, 2.113, 8.447], [-4.482, 8.45, 8.447], [-1.494, 4.225, 8.447], [-4.482, 4.225, 8.447], [-7.469, 8.45, 8.447], [1.494, 4.225, 8.447], [-5.974, 8.453, 9.951], [-2.981, 4.218, 9.961], [-2.983, 8.444, 9.952], [-0.003, 0.01, 9.954], [0.003, 4.233, 9.963], [-5.976, 10.57, 9.936], [-2.98, 6.333, 9.952], [-5.975, 6.336, 9.932], [-0.006, 2.12, 9.958], [0.001, 6.339, 9.967], [-4.471, 10.565, 11.454], [-1.498, 6.335, 11.515], [-4.496, 6.345, 11.466], [1.512, 2.115, 11.479], [-1.495, 2.123, 11.533], [-4.488, 8.447, 11.437], [-1.499, 4.226, 11.46], [-4.5, 4.214, 11.446], [-7.453, 8.463, 11.441], [1.514, 4.241, 11.451], [-5.969, 8.458, 12.915], [-3.022, 4.26, 12.867], [-3.019, 8.458, 12.891], [-5.942, 12.669, 12.883], [0.014, 4.205, 12.861], [-5.938, 10.583, 12.83], [-3.037, 6.306, 12.858], [-5.987, 6.327, 12.83], [0.048, 2.148, 12.872], [0.002, 6.338, 12.998], [-6.669, 18.155, 14.972], [-5.43, 15.308, 14.933], [-13.292, 21.346, 15.094], [-10.5, 20.992, 15.09], [-9.31, 18.601, 14.942], [-8.047, 15.83, 14.959], [-4.036, 17.532, 15.079], [-11.725, 23.416, 14.909], [-12.001, 18.908, 14.911], [-7.76, 20.604, 15.068], [-7.908, 19.014, 17.117], [-6.672, 16.445, 17.039], [-5.526, 13.904, 17.153], [-11.776, 21.929, 17.139], [-10.584, 19.41, 17.096], [-9.33, 16.868, 17.096], [-5.23, 18.59, 17.145], [-3.999, 15.973, 17.065], [-13.264, 19.791, 17.087], [-9.05, 21.521, 17.129], [-6.623, 17.996, 19.213], [-5.428, 15.46, 19.213], [-13.196, 21.376, 19.213], [-10.507, 20.953, 19.213], [-9.312, 18.418, 19.213], [-8.117, 15.883, 19.213], [-3.934, 17.573, 19.213], [-11.702, 23.488, 19.213], [-12.001, 18.84, 19.213], [-7.818, 20.531, 19.213], [-7.918, 18.981, 21.341], [-6.723, 16.446, 21.341], [-5.528, 13.911, 21.341], [-11.802, 21.939, 21.341], [-10.607, 19.404, 21.341], [-9.412, 16.869, 21.341], [-5.229, 18.559, 21.341], [-4.034, 16.024, 21.341], [-13.296, 19.826, 21.341], [-9.113, 21.516, 21.341]]}, "run_times": ["search of a film's placings with PET-MAD (100 atoms): 70 s on 16 vCPUs (AMD EPYC).", "r²SCAN+rVV10 relaxation of a slab, 5 runs (40 to 100 atoms): 36 to 299 s each on 16 vCPUs (AMD EPYC, Intel Xeon)."]}